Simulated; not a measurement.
{"formula": "Sr2MgSb2", "space_group": "Cmc2_1", "property": "point defect", "of": {"defect": "Li on Mg's site"}, "method": {"name": "HSE06 supercell at one k-point, with the atoms held where r²SCAN+rVV10 left them after a search in PBEsol, and corrected for its size", "program": "VASP 6.6.1, with our DFT code for the band gap and the permittivities, and pydefect 0.10.1 for the correction"}, "notes": ["Charges from +1 to −1 were calculated, in a supercell of 50 atoms whose images lie 12.2 Å apart. There, at one mean-value k-point, away from Γ, VASP relaxed eight defect structures with PBEsol, and then, with r²SCAN+rVV10, the best at each charge that the defect held. A relaxation stops, often at its first step in the second functional, once it is predicted to gain under 4 meV more in the first or 8 meV in the second, and that gain is counted. One that runs out of steps may have up to 50 meV left. The size correction (after Kumagai and Oba) uses a static permittivity of 13.9 to 14.4 by axis.", "Only the nearest neighbours are listed, so longer bonds may be left out.", "A shallow level's depth isn't the hybrid's own, since the model takes its mass and permittivity from the study in r²SCAN.", "The remaining notes are on the crystal's structure and ground state.", "Without spin–orbit coupling, a narrow gap in r²SCAN+rVV10 of a compound of Sb, Te, Hg or Tl can be too wide as well as too narrow.", "With spin–orbit coupling a gap in r²SCAN+rVV10 is usually too narrow, so it needn't be nearer the real one than the gap without."], "caution": "Some of these results are doubtful; see the notes after them.", "structure": {"cell": {"a": 4.766, "b": 17.834, "c": 7.938}, "sites": [["Sr", "4a", 0, 0.0293, 0], ["Sr", "4a", 0, 0.2027, 0.3264], ["Mg", "4a", 0, 0.4051, 0.1545], ["Sb", "4a", 0, 0.1713, 0.7423], ["Sb", "4a", 0, 0.4364, 0.7891]], "relaxed_in": "r²SCAN+rVV10", "starting_structure": "a calculated one, made by putting other elements into a structure from the Materials Project or the Crystallography Open Database and relaxing it with the learned potential PET-OMat"}, "values": {"host_band_gap_eV": 1.36, "stable_charges": [0, -1], "transition_levels": [{"charges": "0/-1", "above_valence_band_eV": 0.05, "below_conduction_band_eV": 1.32, "kind": "shallow acceptor"}]}, "ground_state": {"method": "r²SCAN+rVV10", "program": "our DFT code", "energy_above_hull_meV_per_atom": 0, "magnetic_order": "none"}, "notes_on_the_results": {"notes": ["VASP then ran HSE06 on two of the defect's structures and on the perfect cell, with the atoms held. Those are the states that were stable in r²SCAN or might become so, and the hybrid hasn't tested any other charge. The valence-band top is the perfect cell's highest level, moved by r²SCAN's step from its k-point to the true top, and the gap of 1.4 eV is HSE06's by our DFT code. These values leave out spin–orbit coupling, which narrows the ground state's gap by 0.16 eV.", "As the Fermi level rises through the gap, the defect's charge goes from 0 to −1. (0/−1) is shallow: no deeper state of its hole was found, and a hydrogen-like model with a calculated band mass of 0.68 free-electron masses binds it by roughly 0.046 eV. No positive state was found to be stable in the gap.", "Counting from the valence-band top, the study from r²SCAN+rVV10's energies, in the same gap, has (0/−1) shallow, about 0.046 eV from the valence-band top by a hydrogen-like model.", "At a charge of −1, it has 4 Sb at 2.81 to 3.10 Å and 2 Sr at 3.39 Å, where Mg had 4 Sb at 2.83 to 3.02 Å and 2 Sr at 3.48 Å.", "In HSE06 some of the charge is in a band at a charge of 0, so that state is left out.", "These further numbers aren't settled. A state at a charge of 0 isn't counted, since some of the charge is in a band. If it is counted, then by HSE06's own states, at 0 and −1, (0/−1) lies 0.13 eV above the valence-band top. The energy of so spread a hole depends on the cell. At its one k-point, the perfect crystal's highest filled level lies 0.13 eV below the valence-band top, and the hole gains up to 0.08 eV by exchange with itself."], "on_the_method": {"known_error": "Only two deep acceptors' levels were checked, which were 0.06 and 0.13 eV deeper than measured."}}, "run_times": {"this_property": ["Our DFT code, r²SCAN single point, 2 runs (10 atoms): 13 s (36 k-points) and 25 s (144 k-points) on 4 vCPUs (AMD EPYC).", "Our DFT code, r²SCAN single point with band energies, 3 runs (10 atoms, 36 k-points): from 17 s (bands at 11 k-points) to 43 s (bands at 62 k-points) on 4 vCPUs (AMD EPYC), summing to 80 s.", "Our DFT code, HSE06 single point with band energies (10 atoms, 48 k-points, bands at 2 k-points): 97 s on 16 vCPUs (Intel Xeon).", "Our DFT code, r²SCAN single point with band energies (10 atoms, 72 k-points, bands at 4 k-points): 14 s on 4 vCPUs (Intel Xeon).", "Our DFT code, r²SCAN DFPT Γ-point phonons, permittivity and Born charges with their ground state (10 atoms, 80 k-points, 270-point k-mesh for the density and further k-points of its own for the field's response): 3.3 min on 16 vCPUs (Intel Xeon).", "pydefect, finite-size charge corrections, 8 runs: 2 to 4 s each on 4 vCPUs (Intel Xeon), summing to 24 s.", "Its runs, timed or not, include those on the perfect crystal, and the semilocal search for the defect's structures."]}}